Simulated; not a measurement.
{"formula": "HfNbCoSi2", "space_group": "C2/m", "property": "surface energy and work function", "of": {"face": "(2 0 -1)", "termination": "Hf, with NbSi at 0.26 Å beneath it as cut"}, "method": {"name": "r²SCAN on a slab", "program": "dft", "known_error": "In our r²SCAN tests on four faces of Fe and Ni, work functions were 0.25 to 1.0 eV too low, and Fe's mean surface energy matched measurement; other magnets' are untested."}, "notes": ["The slab was started in the crystal's magnetic order, and no other was tried at the face.", "The surface stress is rough: in our test on one face of a metal, it went from 0.8 to 1.9 N/m with the mesh and the thickness.", "The moments are sizes, for each element's outermost atoms, however deep those lie. Each is within a sphere whose radius is about 0.4 of its atom's shortest bond, so a change in that bond at the face changes the value by that alone.", "The cut breaks 12.9 Hf–Nb (3.27 Å), 12.9 Hf–Si (2.77 Å), 6.5 Hf–Co (2.86 Å), 6.5 Nb–Nb (3.23 Å), 6.5 Nb–Si (2.73 Å), 3.2 Hf–Hf (3.23 Å) and 3.2 Si–Si (2.46 Å) bonds per nm², for the two new faces together.", "The slab is bare and stoichiometric. A learned potential (PET-OMat) chose its cut and starting positions, from which r²SCAN relaxed it. A reconstruction may have been missed, and no other thickness was tried.", "The values leave out spin–orbit coupling.", "The remaining notes are on the crystal's structure and ground state.", "r²SCAN puts the magnetic metals Cr, Fe and Co too low in energy beside many of their compounds, so one that has been made can seem unstable, most of all where that element is among its competing phases.", "r²SCAN can give a metal moments that are too large, or that the real one lacks, and can choose the wrong order."], "structure": {"cell": {"a": 9.552, "b": 3.851, "c": 9.203, "beta": 119.13}, "sites": [["Hf", "4i", 0.0055, 0, 0.1783], ["Nb", "4i", 0.1873, 0, 0.5972], ["Co", "4i", 0.2788, 0, 0.1285], ["Si", "4i", 0.3528, 0, 0.9248], ["Si", "4i", 0.4827, 0, 0.6187]], "relaxed_in": "r²SCAN", "starting_structure": "a calculated one from the Open Quantum Materials Database", "slab": {"atoms": 40, "thickness_A": 19.1, "surface_cell": {"a": 3.85, "b": 8.27, "gamma": 76.5}}}, "values": {"surface_energy_J_per_m2": 2.13, "work_function_eV": 3.66, "tensile_surface_stress_averaged_over_directions_N_per_m": 1.1, "outer_atoms_move_out_from_slab_middle_A": {"Hf": -0.08}, "moment_within_spheres_of_topmost_atoms_μB": {"Co": 0.89}, "their_moment_within_spheres_in_the_crystal_μB": {"Co": 0.79}}, "ground_state": {"method": "r²SCAN", "program": "dft", "energy_above_hull_meV_per_atom": 27, "magnetic_order": "antiferromagnetic"}, "run_times": {"this_property": ["The learned potential PET-OMat, first guess at the structure, which DFT may not use (20 atoms): 10 s on 4 vCPUs (AMD EPYC).", "The learned potential PET-OMat, screening and relaxations of candidate slabs, 4 runs: from 66 s (at most 109 atoms, 2 faces) to 2.9 min (at most 96 atoms, 10 faces) on 16 vCPUs, summing to 6.8 min.", "r²SCAN relaxation in a fixed cell, 3 runs (spin-polarised, cell with vacuum): from 2.0 min (40 atoms, 40 k-points, 6 steps) to 9.2 min (40 atoms, 50 k-points, 6 steps) on 16 vCPUs (Intel Xeon), summing to 15 min.", "r²SCAN single point, 6 runs (spin-polarised): from 3.1 min (20 atoms, 735 k-points) to 8.6 min (40 atoms, 105 k-points, cell with vacuum) on 16 vCPUs, summing to 32 min.", "Together these used 14 vCPU-hours.", "These runs were for 3 cuts of its faces together."]}}